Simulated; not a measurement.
{"formula": "Hg2PdNpO6", "space_group": "C2/m", "property": "relaxed structure and formation energy", "method": {"name": "r²SCAN+U (U = 1 eV on Np)", "program": "dft", "known_error": "On 18 oxides and halides of Np and Pu in our tests, each left out of the fit of its elements' energies, it missed measured formation enthalpies by 0.04 eV per atom on average, but, partly against estimated enthalpies, it put some halides 0.05 to 0.27 too low."}, "notes": ["A learned potential took the relaxation's first steps, and DFT finished it. No distortion of lower symmetry was looked for, except any that an order of spins or orbitals brings, so the crystal may be unstable against one.", "The values with spin–orbit coupling rest on a further run, with no atom moved and the spins started along c. All the others leave it out.", "The hull is built from a list of measured and predicted phases of these elements, in the same method. Most of those were relaxed by a learned potential and then loosely by DFT, which in a few left the potential's cell as it was.", "The energies of the metals with a U, and of O₂, F₂ and Cl₂, each have a shift that is fitted to measured formation enthalpies.", "A label such as O1 counts that element's sites, in the structure's order.", "Our list of phases has no other structure of this formula, so none was compared.", "The moments on neptunium are the spins alone, without the orbital moment, which opposes the spin and is usually as large or larger. The real moments on neptunium, and their order, may be quite different, or they may vanish.", "Neptunium has no stable isotope, so this crystal is radioactive.", "Its gap is called direct or indirect in the zone of the magnetic cell, which is twice as large as the crystal's primitive cell and folds its bands.", "The formation energy isn't corrected for spin–orbit coupling.", "In our tests on NpO₂ and PuO₂, the gap in r²SCAN+U was 0.9 to 1.4 eV too narrow (against the measured gaps in McCleskey et al., J. Appl. Phys. 113, 013515, 2013).", "r²SCAN+U can choose the wrong magnetic order, or give one to a crystal that really has none."], "caution": "Some of these results are doubtful; see the notes after them.", "structure": {"cell": {"a": 10.754, "b": 5.7, "c": 4.883, "beta": 111.75}, "sites": [["Hg", "4i", 0.2161, 0, 0.7022], ["Pd", "2a", 0, 0, 0], ["Np", "2d", 0, 0.5, 0.5], ["O", "4i", 0.3343, 0, 0.1651], ["O", "8j", 0.09, 0.2339, 0.3149]], "relaxed_in": "r²SCAN+U (U = 1 eV on Np)", "before_relaxation": {"source": "a calculated one from the Alexandria database", "space_group": "C2/m", "cell": {"a": 10.986, "b": 5.76, "c": 4.979, "beta": 112.3}, "sites": [["Hg", "4i", 0.2164, 0, 0.7015], ["Pd", "2a", 0, 0, 0], ["Np", "2d", 0, 0.5, 0.5], ["O", "4i", 0.3364, 0, 0.1631], ["O", "8j", 0.0874, 0.2347, 0.3161]]}}, "values": {"formation_energy_eV_per_atom": -1.43, "energy_above_hull_meV_per_atom": 61, "band_gap_eV": 1.27, "gap_is_direct": true, "least_direct_gap_eV": 1.27, "density_g_per_cm3": 10.04, "volume_Å3_per_atom": 13.9, "magnetic_order": "antiferromagnetic", "kind_of_order_is_decided_in_this_method": false, "net_moment_μB_per_formula_unit": 0.0, "band_gap_with_spin_orbit_eV": 1.19, "dimensions_of_bonding": 3, "is_polar": false, "nearest_neighbours_Å": {"Np–O": 1.92, "Pd–O": 1.99, "Hg–O": 2.14}, "neighbours": {"Hg": "5 O (1 at 2.14, 2 at 2.30 and 2 at 2.60 Å) [2 more O at 3.02 Å]", "Pd": "4 O at 1.99 Å [PdO₄ square, angles 84 to 96°]", "Np": "6 O (2 at 1.92 and 4 at 2.17 Å, the nearest two 180° apart) [NpO₆ octahedron, uneven bonds, angles 86 to 94°]", "O1": "1 Np at 1.92 Å and 1 Hg at 2.14 Å", "O2": "1 Pd at 1.99 Å, 1 Np at 2.17 Å and 2 Hg at 2.30 and 2.60 Å"}, "shortest_distances_of_other_pairs_Å": {"Hg–Pd": 3.17, "Hg–Np": 3.54, "Hg–Hg": 3.69, "Pd–Np": 3.75}, "lowest_mixture_of_other_formulas": [{"formula": "HgO", "space_group": "Pnma", "share_of_atoms": 0.333, "formation_energy_eV_per_atom": -0.477, "structure_is_from": "the Materials Project"}, {"formula": "HgPd3O6", "space_group": "Cmmm", "share_of_atoms": 0.333, "formation_energy_eV_per_atom": -0.637, "structure_is_from": "OQMD"}, {"formula": "Np2O5", "space_group": "C2/c", "share_of_atoms": 0.233, "formation_energy_eV_per_atom": -3.232, "structure_is_from": "the Materials Project"}, {"formula": "NpO2", "space_group": "Fm-3m", "share_of_atoms": 0.1, "formation_energy_eV_per_atom": -3.662, "structure_is_from": "the Materials Project"}], "energy_above_that_mixture_meV_per_atom": 61}, "notes_on_the_results": {"notes": ["Through its 5 O, Hg shares edges with 2 Hg, 1 Pd and 1 Np, and corners with 2 Pd and 3 Np. Through its 4 O, Pd shares edges with 2 Hg, and corners with 4 Hg and 4 Np. Through its 6 O, Np shares edges with 2 Hg, and corners with 6 Hg and 4 Pd.", "The formation energy is relative to solid Hg, fcc Pd (ferromagnetic in r²SCAN, unlike the real metal; the moments lower that metal by about 10 meV per Pd atom), Np's fitted energy and O₂'s fitted energy.", "The magnetic order is undecided, since the lowest states are too close to rank with confidence.", "The gap depends on the order: in r²SCAN+U and on the same k-points, another state, with a net moment of 1.0 μB per formula unit, has a gap that is 0.09 eV narrower.", "Occupations of the f shells' natural orbitals, out of 1 for each spin, with U = 1 eV on Np: Np, majority 1.00, 0.46, 0.34, 0.31, 0.17 × 2, 0.08 and minority 0.36, 0.22 × 2, 0.15 × 2, 0.08, 0.00. These 5f orbitals are found without spin–orbit coupling, which would mix them, so the real states are combinations of them.", "The electrons with a U may settle in several states, and this is the lowest that a search found in this cell."]}, "run_times": {"relaxation_and_ground_state": ["The learned potential PET-OMat, first guess at the structure, which DFT may not use (10 atoms): 7 s on 4 vCPUs (AMD EPYC).", "r²SCAN+U single point, 11 runs: from 5 s (10 atoms, 48 k-points, light settings) to 66 s (10 atoms, 72 k-points, spin-polarised) on 4 vCPUs, summing to 4.8 min.", "r²SCAN+U single point, 6 runs (spin-polarised): from 12 s (20 atoms, 3×3×3 k-mesh, light settings) to 84 s (20 atoms, 168 k-points) on 16 vCPUs (Intel Xeon), summing to 3.3 min.", "r²SCAN+U search for the lowest filling of the orbitals, 2 runs (spin-polarised, light settings): 39 s (20 atoms, 12 k-points) and 49 s (10 atoms, 24 k-points) on 4 vCPUs.", "r²SCAN+U relaxation (10 atoms, 72 k-points, spin-polarised, 9 steps): 40 s on 16 vCPUs (Intel Xeon).", "r²SCAN+U single point with band energies, 3 runs (20 atoms, spin-polarised): from 30 s (24 k-points, bands at 11 k-points) to 3.0 min (168 k-points, bands at 155 k-points) on 16 vCPUs (Intel Xeon), summing to 6.1 min.", "r²SCAN+U+SOC single point with band energies (20 atoms, 24 k-points, bands at 11 k-points): 3.0 min on 16 vCPUs (Intel Xeon).", "Together these used 3.9 vCPU-hours."]}}